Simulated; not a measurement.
{"property": "binding of a point defect to a dislocation", "host": "Si", "host_structure": "diamond-cubic", "dislocation": "perfect 60° dislocation", "burgers_vector": "1/2⟨110⟩, 3.85 Å long", "line": "⟨110⟩", "glide_plane": "{111}", "form": "glide set, with a 5/7 ring and its core atoms paired along the line (rings as seen along the line)", "defect": "interstitial Co", "series": ["Interstitials at the perfect 60° dislocation (glide set) in Si, by defect", "Interstitial Co at the dislocations of Si, by dislocation", "Interstitial Co at the perfect 60° dislocation (glide set) in diamond-cubic elements, by host"], "definition": "The defect's energy in the perfect crystal less that at its best place found at the core, each over the same cell without it, so that a positive value means attraction. The defect is defined by the atoms added and removed, and may take any shape. The main value has the Fermi level at the middle of each method's own gap, and on each side the charge that HSE06 makes stable there, among those found. The cores' own bands keep their filling.", "cell": "A periodic cell of 576 atoms, 15.4 Å long along the line, has two straight dislocations of opposite sign. Each lies 18 Å from the nearest other, and the cell was strained to cancel its mean stress, except along the line. They were begun undissociated, and the cell is too small for widely split partials. One dislocation takes the defect.", "method": "Plane-wave PAW DFT in our DFT code, at 0 K, with no vibrations or spin–orbit coupling. Every run has a cutoff of 330 eV (the middle of its fade, and below the program's default for many elements) and Gaussian smearing of 0.01 eV. r²SCAN relaxed the structures, at its own lattice. The values in HSE06 and a dielectric-dependent r²SCAN hybrid (8.5% exact exchange, which is 1/ε∞ in r²SCAN) are single points on those. Each supercell's energy follows our DFT code's search for lower electronic states, magnetic ones included. The reference is a perfect supercell of 576 atoms with the same length along the line. Forces are under 0.02 eV/Å, at the k-point (¼, ¼, ¼). Charged cells have Kumagai and Oba's correction, with r²SCAN's static permittivity (a mean of 11.7), and the two cells are aligned by the potential at the atoms farthest from the cores. A charge counts only where our own test finds its carriers bound to the defect, and not spread through the cell or along a core. A carrier that only a hybrid's own relaxation would trap is missed.", "search": "At the core the learned potential PET-OMat made 96 relaxations, from unlike hollows and other places and from random leaps. At each charge of the main search another learned potential relaxed 76 starts. In 112 more in all, the interstitial had changed places with a near atom. DFT relaxed 18 structures: the lowest of those, and at other charges its own lowest, and some for their likeness to the crystal's best. The perfect crystal was searched likewise, with 12 in DFT.", "known_errors": "This kind of calculation missed its small check against measurements. In Si, r²SCAN binds neutral O 44% and neutral B 90% more strongly than measured, and neutral Au 53% more weakly, though measurements average over sites. A weaker check of sites, mostly against images of nitride alloys, passed with 9 of 10: in eight cases in GaN, AlN and diamond (four from one experiment) r²SCAN puts the solute on the observed side of the core, as its size alone would, and in GaN it picks the dislocation that gathers more Al, but not the one that gathers more Mg. Binding energies in other hosts, and the charge levels, are unchecked. In 15 repeats, a cell with 1.8 times the atoms changed r²SCAN's binding by 0.025 eV (3%) on average, and by up to 0.08 eV (20%) for a charged dopant in GaAs. In 5, a longer line changed it by 0.016 eV (1%) on average. In 29 random cases, two searches from different seeds, one twice as wide and neither with exchanges of atoms, gave main values within 0.05 eV in 25. For a vacancy and an interstitial in SiC they differed by 0.6 and 0.7 eV (19 and 66%). In 6 cases the energy at some charge differed by over 0.1 eV, so the other charges and the levels are less sure. On 67 bindings in 14 semiconductors, r²SCAN in VASP differed by 0.024 eV (2%) on average, and at most by 0.18 eV (43%), for Cu in InP. That leaves out five in which VASP ended in another spin state, and those in which it gave no value. In 58 tests of r²SCAN, PBEsol and RPBE on small cells, these settings gave forces within 0.5% of those at 600 eV with the default cores.", "doubts": ["Some of these results are doubtful; see the notes after them."], "charge": {"at_the_core": 1, "in_the_perfect_crystal": 1}, "binding_energy_eV": {"r²SCAN": 0.31, "HSE06": 0.22, "dielectric-dependent r²SCAN hybrid": 0.26}, "agreement": "All find attraction. They span 0.09 eV, or 34% of their mean size.", "by_charge": {"+3": {"r²SCAN at the core": "leaves holes in a band", "r²SCAN in the perfect crystal": "leaves holes in a band"}, "+1": {"r²SCAN at the core": "10 Si at 2.34–2.82 Å, 2.0 μB", "r²SCAN in the perfect crystal": "10 Si at 2.41–2.73 Å, 2.0 μB", "binding_eV": {"r²SCAN": 0.31, "HSE06": 0.22}}, "0": {"r²SCAN at the core": "7 Si at 2.28–2.58 Å, 1.0 μB", "r²SCAN in the perfect crystal": "10 Si at 2.39–2.72 Å, 1.0 μB", "binding_eV": {"r²SCAN": 0.72, "HSE06": 0.6}}, "−1": {"r²SCAN at the core": "leaves electrons in a band", "r²SCAN in the perfect crystal": "6 Si at 2.27–2.37 Å, 0.0 μB"}, "−3": {"r²SCAN at the core": "not calculated", "r²SCAN in the perfect crystal": "leaves electrons in a band"}}, "charge_levels": {"about": "Transitions between the charges that count, in eV above the perfect crystal's valence edge, so with no shallow, hydrogen-like ones. HSE06 has only the charges that r²SCAN makes stable in or near its gap, at the core or in the crystal. The core's are given only within the window in which the clean core stays neutral, as judged by the clean array's bands and by opening a bond to trap two carriers.", "r²SCAN": {"crystal's_gap": 0.77, "in_the_perfect_crystal": {"+1/0": 0.55}, "window": [0.21, 0.34], "at_the_core": "none found", "binding_eV_with_the_Fermi_level_at_the_window's_ends": [0.38, 0.51]}, "HSE06": {"crystal's_gap": 1.15, "in_the_perfect_crystal": {"+1/0": 1.13}, "window": [0.23, 0.73], "at_the_core": "none found", "binding_eV_with_the_Fermi_level_at_the_window's_ends": [0.22, 0.22]}}, "by_place": {"about": "r²SCAN's binding at each unlike place that it relaxed, with the charge +1 there and in the perfect crystal. It leaves out 4 where the defect didn't hold that charge or the other dislocation changed, which may be lower.", "columns": ["x from the core's middle (Å)", "y", "the clean site's volume (% over the crystal's)", "nearest atoms", "binding (eV)"], "rows": [[-1.0, 4.9, -4.3, "10 Si at 2.34–2.82 Å", 0.31], [3.2, 1.9, -4.1, "9 Si at 2.28–2.79 Å", 0.21], [-3.1, 4.1, -4.3, "10 Si at 2.35–2.84 Å", 0.2], [-3.1, -2.4, 5.4, "9 Si at 2.39–2.90 Å", -0.14]]}, "structures_in_r²SCAN": {"about": "Of the main states. Atoms are given in Å from the guest, with z along the line, and at the core y normal to {111}. The crystal's nearest neighbours are 2.36 Å apart. An interstitial's clean site is the six nearest atoms of the clean cell. A Löwdin charge depends on its basis, and suits only a comparison of the two places.", "clean_core": {"period_ang": 7.7, "in_7.70_ang_of_line": {"rings_of_3_4_5_or_7_atoms": {"5": 5, "7": 6}, "atoms_without_their_four_usual_neighbours": {}}, "shortest_and_longest_bonds_ang": {"Si–Si": [2.28, 2.54]}, "least_and_greatest_bond_angle_deg": [91, 138]}, "at_the_core": {"ang_from_the_core's_middle": 5.0, "side": "the extra half-plane's (compressed)", "clean_site's_Voronoi_volume_percent_over_the_crystal's": -4.3, "electron's_potential_energy_at_the_clean_site_over_the_far_atoms'_eV": 0.25, "nearest_atoms": "10 Si at 2.34–2.82 Å", "host_atoms_that_moved_over_0.3_bonds": 0, "Lowdin_charge_e": 0.73, "moment_added_to_the_cell_muB": 2.0, "guest's_Hirshfeld_moment_muB": 1.5, "charge_correction_eV": 0.06, "atoms": ["Co 0.00 0.00 0.00", "Si -1.12 0.78 -1.90", "Si 2.23 0.81 -0.21", "Si 0.08 -2.39 0.22", "Si -1.15 0.89 2.02", "Si -0.98 -1.60 -1.72", "Si 1.08 1.57 1.75", "Si 2.16 -1.51 -0.34", "Si -1.07 -1.41 2.04", "Si -2.21 1.56 0.05", "Si 1.08 1.53 -2.10", "Si 3.16 -2.35 1.55"]}, "in_the_perfect_crystal": {"nearest_atoms": "10 Si at 2.41–2.73 Å", "host_atoms_that_moved_over_0.3_bonds": 0, "Lowdin_charge_e": 0.77, "moment_added_to_the_cell_muB": 2.0, "guest's_Hirshfeld_moment_muB": 1.61, "charge_correction_eV": 0.06, "atoms": ["Co 0.00 0.00 0.00", "Si 1.14 -0.80 1.97", "Si 1.14 -0.80 -1.97", "Si -2.28 -0.80 0.00", "Si 0.00 2.41 0.00", "Si 2.23 -1.58 0.00", "Si 1.12 1.58 1.93", "Si -2.23 1.58 0.00", "Si -1.12 -1.58 1.93", "Si 1.12 1.58 -1.93", "Si -1.12 -1.58 -1.93"]}}, "notes_on_the_results": {"doubts": ["In r²SCAN the clean cell would itself take up charge at that Fermi level, so the neutral line isn't the true reference there."]}, "run_times": ["r²SCAN relaxation of the host alone in the dipole's cell, with a search for lower electronic states, in our DFT code (576 atoms): 521 s on 32 vCPUs (Intel Xeon).", "a search of a defect's sites and shapes, with the learned potential PET-OMat, 2 runs (576 atoms): 375 to 418 s each on 16 vCPUs (AMD EPYC).", "r²SCAN relaxation of the defect in the dipole's cell, with a search for lower electronic states, in our DFT code, 18 runs (577 atoms): 49 to 128 s each on one H100.", "relaxations with a learned potential, and not DFT, 14 runs (577 atoms): 4 to 18 s each on one shared H100.", "HSE06 single point of the defect in the dipole's cell, with a search for lower electronic states, in our DFT code, 2 runs (577 atoms): 78 to 82 s each on one H100.", "HSE06 single point of the host alone in the dipole's cell, with a search for lower electronic states, in our DFT code (576 atoms): 46 s on one H200.", "r²SCAN relaxation of carriers that the clean core traps, in the dipole's cell, with a search for lower electronic states, in our DFT code, 2 runs (576 atoms): 480 to 506 s each on 32 vCPUs (AMD EPYC).", "dielectric-dependent r²SCAN hybrid single point of the defect in the dipole's cell, with a search for lower electronic states, in our DFT code (577 atoms): 86 s on one H100.", "dielectric-dependent r²SCAN hybrid single point of the host alone in the dipole's cell, with a search for lower electronic states, in our DFT code (576 atoms): 60 s on one H200.", "r²SCAN relaxation of the host alone in the perfect supercell, with a search for lower electronic states, in our DFT code (576 atoms): 321 s on 32 vCPUs (AMD EPYC).", "r²SCAN relaxation of the defect in the perfect supercell, with a search for lower electronic states, in our DFT code, 12 runs (577 atoms): 973 to 2,432 s each on 32 vCPUs (AMD EPYC, Intel Xeon).", "HSE06 single point of the defect in the perfect supercell, with a search for lower electronic states, in our DFT code, 3 runs (577 atoms): 64 to 257 s each on one H200.", "HSE06 single point of the host alone in the perfect supercell, with a search for lower electronic states, in our DFT code (576 atoms): 47 s on one H100.", "dielectric-dependent r²SCAN hybrid single point of the defect in the perfect supercell, with a search for lower electronic states, in our DFT code (577 atoms): 80 s on one H200.", "dielectric-dependent r²SCAN hybrid single point of the host alone in the perfect supercell, with a search for lower electronic states, in our DFT code (576 atoms): 56 s on one H200."]}